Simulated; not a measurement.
{"formula": "Ca3Rh4P4", "space_group": "I-43m", "property": "relaxed structure and formation energy", "method": {"name": "r²SCAN", "program": "dft", "known_error": "On compounds other than oxides and halides in our tests, it missed measured formation enthalpies by 0.06 eV per atom and volumes by 1.6% on average. Its competing phases and elements may have used any of our builds. Put on one zero, their energies agreed within 0.13 meV per atom in nine of ten, but about one magnetic run in fifty ended in another state."}, "notes": ["A learned potential took the relaxation's first steps, and DFT finished it. No distortion of lower symmetry was looked for, except any that an order of spins or orbitals brings, so the crystal may be unstable against one.", "The hull is built from a list of measured and predicted phases of these elements, in the same method. Most of those were relaxed by a learned potential and then loosely by DFT, which in a few left the potential's cell as it was.", "In our tests the cohesive energies of 22 transition metals missed by 0.4 eV per atom on average, and a compound carries its elements' errors in proportion.", "The states at the Fermi level are averaged over about 0.1 eV.", "The formation energy is relative to fcc Ca, fcc Rh and black P (measured enthalpies usually start from red P or else from white P, which lies higher)."], "values": {"formation_energy_eV_per_atom": -1.046, "energy_above_hull_meV_per_atom": 96, "cohesive_energy_eV_per_atom": 4.82, "band_gap_eV": 0.0, "states_at_fermi_level_per_eV_per_atom": 0.6, "unenhanced_sommerfeld_coefficient_mJ_per_K2_per_mol_of_atoms": 1.41, "density_g_per_cm3": 5.53, "volume_Å3_per_atom": 17.9, "magnetic_order": "none", "dimensions_of_bonding": 3, "is_polar": false, "nearest_neighbours_Å": {"Rh–P": 2.22, "Ca–P": 3.0}, "neighbours": {"Ca": "8 P (4 at 3.00 and 4 at 3.57 Å) and 4 Rh at 3.00 Å [CaP₈ triangular dodecahedron]", "Rh": "4 P (1 at 2.22 and 3 at 2.41 Å), 3 Ca at 3.00 Å and 3 Rh at 3.02 Å [RhP₄ tetrahedron, angles 101 to 117°]", "P": "4 Rh (1 at 2.22 and 3 at 2.41 Å) and 6 Ca (3 at 3.00 and 3 at 3.57 Å)"}, "shortest_distances_of_other_pairs_Å": {"Ca–Ca": 3.66}, "lowest_mixture_of_other_formulas": [{"formula": "Ca4Rh8P7", "space_group": "P2_1/m", "share_of_atoms": 0.648, "formation_energy_eV_per_atom": -1.111, "structure_is_by_analogy": true}, {"formula": "CaRhP", "space_group": "P2_13", "share_of_atoms": 0.273, "formation_energy_eV_per_atom": -1.158, "structure_is_from": "OQMD"}, {"formula": "Ca4P3", "space_group": "Pbam", "share_of_atoms": 0.08, "formation_energy_eV_per_atom": -1.341, "structure_is_by_analogy": true}], "energy_above_that_mixture_meV_per_atom": 96}, "structure": {"cell": {"a": 7.33}, "sites": [["Ca", "6b", 0, 0.5, 0.5], ["Rh", "8c", 0.1456, 0.1456, 0.1456], ["P", "8c", 0.3207, 0.3207, 0.3207]], "relaxed_in": "r²SCAN", "before_relaxation": {"source": "a calculated one from the Alexandria database", "space_group": "I-43m", "cell": {"a": 7.379}, "sites": [["Ca", "6b", 0, 0.5, 0.5], ["Rh", "8c", 0.1459, 0.1459, 0.1459], ["P", "8c", 0.321, 0.321, 0.321]]}}, "notes_on_the_results": {"notes": ["Through its 8 P, Ca shares faces with 4 Ca and 4 Rh, edges with 8 Ca and 4 Rh, and corners with 8 Ca and 12 Rh. Through its 4 P, Rh shares faces with 3 Ca, edges with 3 Ca and 3 Rh, and corners with 9 Ca and 6 Rh (Rh–P–Rh 134°).", "Another structure of this formula, one built by analogy with a form of Nd₃Rh₄P₄, in space group Immm, lies 87 meV per atom below the crystal. That structure has a formation energy of −1.134 eV per atom and 17.3 Å³ per atom, and is listed with 11 atoms in its primitive cell. On its own mesh of k-points, that structure's gap is zero in r²SCAN.", "No lower state came from starting with parallel or opposed spins."]}, "run_times": {"relaxation_and_ground_state": ["The learned potential PET-MAD, first guess at the structure, which DFT may not use (11 atoms): 11 s on 4 vCPUs (AMD EPYC).", "r²SCAN single point, 8 runs: from 9 s (11 atoms, 6×6×6 k-mesh, light settings) to 31 s (11 atoms, 6×6×6 k-mesh, spin-polarised, light settings) on 4 vCPUs (Intel Xeon), summing to 2.7 min.", "r²SCAN single point, 3 runs (22 atoms, 108 k-points, spin-polarised, light settings): 19 to 37 s each on 16 vCPUs (Intel Xeon), summing to 83 s.", "r²SCAN relaxation (11 atoms, 6×6×6 k-mesh, 5 steps): 16 s on 4 vCPUs (Intel Xeon).", "r²SCAN single point with band energies (11 atoms, 6×6×6 k-mesh, bands at 68 k-points): 56 s on 4 vCPUs (Intel Xeon).", "Together these used 38 vCPU-minutes."]}}